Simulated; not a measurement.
{"formula": "BaAl2O4", "space_group": "P6_322", "property": "dielectric response", "method": {"name": "r²SCAN perturbation theory, at 0 K", "program": "dft", "known_error": "In our tests against measurements, in r²SCAN, electronic permittivities of main-group and closed-shell compounds were typically 4% too high (65 crystals), and static ones under 20 were 4% off (85, mostly measured at room temperature)."}, "notes": ["The indices and the reflectance, at normal incidence, hold well below the gap and above the vibrations, and the polarisability is by Clausius and Mossotti's relation. A single permittivity is a mean over directions, and the single index and the reflectance follow from the mean electronic permittivity. The principal indices are listed lowest first, and the birefringence is their spread.", "Tensors have x along a and y in the plane of a and b, and a Born tensor is that of the atom at its site's listed position, with a row for each direction of the field. An element's sites are numbered in the structure's order.", "The listed frequencies are harmonic, at Γ and transverse, with each degenerate set given once. Stability away from Γ wasn't calculated.", "The static permittivity is for a cell that keeps its shape, so it leaves out any part from a piezoelectric strain.", "The remaining notes are on the crystal's structure and ground state.", "The gap in r²SCAN is typically 20 to 30% too narrow, by our tests."], "structure": {"cell": {"a": 5.204, "c": 8.895}, "sites": [["Ba", "2b", 0, 0, 0.25], ["Al", "4f", "1/3", "2/3", 0.0541], ["O", "2c", "1/3", "2/3", 0.25], ["O", "6g", 0.6464, 0, 0]], "relaxed_in": "r²SCAN", "starting_structure": "a calculated one from the Materials Project"}, "values": {"static_permittivity": 12.6, "electronic_permittivity": 2.86, "ionic_permittivity": 9.76, "refractive_index": 1.69, "principal_refractive_indices": [1.687, 1.687, 1.697], "birefringence": 0.01, "reflectance_below_the_gap": 0.066, "electronic_polarisability_Å3_per_formula_unit": 9.52, "static_permittivity_tensor": [[13.0, 0, 0], [0, 13.0, 0], [0, 0, 11.9]], "electronic_permittivity_tensor": [[2.85, 0, 0], [0, 2.85, 0], [0, 0, 2.88]], "born_charges_e": [{"site": "Ba", "mean": 2.64, "tensor": [[2.47, 0, 0], [0, 2.47, 0], [0, 0, 2.98]]}, {"site": "Al", "mean": 2.48, "tensor": [[2.54, -0.02, 0], [0.02, 2.54, 0], [0, 0, 2.36]]}, {"site": "O1", "mean": -1.94, "tensor": [[-1.63, 0, 0], [0, -1.63, 0], [0, 0, -2.56]]}, {"site": "O2", "mean": -1.89, "tensor": [[-1.77, 0, 0], [0, -2.18, 0.31], [0, 0.37, -1.71]]}], "infrared_active_frequencies_cm-1": [62, 107, 129, 354, 402, 415, 639, 807, 842, 922], "permittivity_that_each_adds": [3.95, 2.42, 1.73, 0.11, 0.41, 0.37, 0.27, 0.1, 0.31, 0.08], "other_optical_frequencies_cm-1": [76, 80, 132, 221, 278, 302, 320, 413, 429, 451, 565, 577, 643, 842, 860, 970], "highest_polar_longitudinal_frequency_cm-1": 980}, "measured": ["Measured on BaAl2O4 (P63): refractive index 1.683 (at 589 nm)."], "ground_state": {"method": "r²SCAN", "program": "dft", "energy_above_hull_meV_per_atom": 0, "magnetic_order": "none"}, "notes_on_the_results": {"notes": ["Of the 9.76 that the ions add to the mean permittivity, 3.95 comes from the vibration at 62 cm⁻¹ (kinetic energy 91% O), 2.42 from that at 107 cm⁻¹ (46% Ba, 33% O and 21% Al) and 1.73 from that at 129 cm⁻¹ (42% O, 39% Ba and 19% Al). The polar vibrations' mean frequency, weighted by what each adds and taken over inverse squares, is 85 cm⁻¹.", "The lowest optical vibration's kinetic energy is 91% O, and the highest one's 80% O and 20% Al.", "The remaining notes are on the crystal's structure and ground state.", "The crystal's relaxation began in space group C2 with 14 atoms in the primitive cell, and ended within 0.03 Å of the higher symmetry of space group P6_322."]}, "run_times": {"this_property": ["r²SCAN DFPT Γ-point phonons, permittivity and Born charges with their ground state (14 atoms, 50 k-points, further k-points of its own for the field's response): 41 s on 16 vCPUs (AMD EPYC)."]}}